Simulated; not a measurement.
{"formula": "WS2", "space_group": "P-6m2", "property": "spin–orbit splittings at the band edges", "method": {"name": "r²SCAN with spin–orbit coupling", "program": "dft", "known_error": "In our tests on 11 semiconductors with no atom heavier than tellurium, r²SCAN's split-off energies were typically 5% under the measured ones (in Carrier and Wei, arXiv:cond-mat/0403409), while its gaps are usually too narrow, and its spin splittings have had only one test against measurement (Sakano et al., arXiv:1205.3005)."}, "notes": ["The bands, and so the gap, were made self-consistent with spin–orbit coupling, with no atom moved.", "Coordinates of k are in the reciprocal axes of the conventional cell.", "The remaining notes are on the crystal's structure and ground state.", "The gap in r²SCAN+rVV10 is typically 20 to 30% too narrow, by our tests.", "With spin–orbit coupling a gap in r²SCAN+rVV10 is usually too narrow, so it needn't be nearer the real one than the gap without."], "values": {"r²SCAN_gap_without_the_coupling_eV": 1.52, "r²SCAN_gap_with_the_coupling_eV": 1.37, "valence_top_at": "A", "conduction_bottom_at": "near k = (0.17, 0.17, 0)", "valence_spin_splitting_meV": 0, "valence_spin_splitting_coefficient_α_eV_Å": "under 0.05", "conduction_spin_splitting_meV": 220}, "measured": ["Measured on WS2 (P-6m2): optical gap 2.0 eV (film, 1 layer, photoluminescence)."], "structure": {"cell": {"a": 3.168, "c": 6.833}, "sites": [["W", "1a", 0, 0, 0], ["S", "2h", "1/3", "2/3", 0.2288]], "relaxed_in": "r²SCAN+rVV10", "starting_structure": "a calculated one from the Alexandria database"}, "ground_state": {"method": "r²SCAN+rVV10", "program": "dft", "energy_above_hull_meV_per_atom": 24, "magnetic_order": "none"}, "notes_on_the_results": {"notes": ["Without the coupling, neither edge is a threefold level that lies clear of the other bands, so no split-off energy is given.", "Spins at the valence edge: the band's two branches lie within 1 meV of each other. Near A they have no splitting that is linear in k, or one with a coefficient under 0.05 eV Å.", "Spins at the conduction edge: the band's two branches lie 223 meV apart, with their spins along [0 0 1]. The edge is a valley away from the k-points at which time reversal makes them meet, so it has no linear coefficient.", "The remaining notes are on the crystal's structure and ground state.", "The crystal lies 24 meV per atom above another structure of this formula, a measured one (COD 9012191) in space group P6_3/mmc."]}, "run_times": {"this_property": ["r²SCAN single point, 2 runs (3 atoms): 5 s (196 k-points) and 7 s (864 k-points) on 4 vCPUs (AMD EPYC).", "r²SCAN single point with band energies, 2 runs (3 atoms, 196 k-points): 5 s (bands at 13 k-points) and 8 s (bands at 105 k-points) on 4 vCPUs (AMD EPYC).", "r²SCAN+SOC single point with band energies (3 atoms, 196 k-points, with a search for the band edges over many further k-points): 13 s on 4 vCPUs (AMD EPYC).", "Together these used 2.5 vCPU-minutes."]}}